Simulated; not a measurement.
{"fragment": "Cl2", "formula": "Cl2", "face": "ε-TaN(10-11)", "about": "Part of a network of reactions for the thermal atomic layer deposition of TaN on itself. The slab was cut from the crystal at rev-vdW-DF2's lattice (a = 5.210, c = 2.913 Å), and is 9.2 Å thick, with its lowest 58% of atoms held and N outermost. In rev-vdW-DF2 it had the lowest surface energy of 12 endings with the film's own formula, of 4 low-index faces that aren't polar, each in its smallest cell. In rev-vdW-DF2's tests of this slab with Cl, CO and an adatom, a finer k-mesh than the energies' moved an energy of adsorption by up to 0.02 eV (0.7%), a wider cell (where the site was the same) by 0.006 eV (0.3%), and more held layers by 0.03 eV (1.1%), where the percentages are of those energies' mean size. Vibrations are taken on a rigid slab, so by the reduced mass the stretch of a bond to one of its N, other than H's, can be a quarter or more too low. The film is taken to be this form of the crystal, though it may grow in another, or be amorphous.", "method": "Plane-wave PAW DFT. rev-vdW-DF2 made the structures and vibrations, from starts that learned potentials proposed, and r²SCAN+rVV10, optB88-vdW and RPBE are single points on those structures. optB88-vdW is close kin to rev-vdW-DF2, so their agreement shows little, and RPBE has no dispersion, so it binds large fragments too weakly. A star marks what is adsorbed. Each fragment is alone in its cell on a clean face, where a film that grows is crowded and rough. Energies are electronic, with no zero-point energy unless they say so. The slab is Ta48N48, with its lowest 56 atoms held, in a cell of 1.12 nm² by 25 Å, with a dipole correction. Its k-mesh is 2×2 shifted for structures and 3×3 shifted for energies, which are extrapolated from a Gaussian smearing of 0.2 eV. Each energy had a search for lower electronic states. rev-vdW-DF2's also tested for a magnet, and the other methods have spin only where it found one. Free molecules and solids were relaxed in rev-vdW-DF2 too, in cells and meshes of their own, and each method has one cutoff for them and the slab. Atoms count as bonded within 1.22 times the sum of their covalent radii plus 0.1 Å, and hollows of different stacking aren't told apart. Wavenumbers are with the slab held still, so by the reduced mass the stretch of a bond to one of its atoms is too low, by up to about half where that atom is much the lighter.", "search": "The learned potential PET-MAD relaxed 40 starts, which were made by docking it at random sites. Another learned potential relaxed 48 more starts. DFT relaxed 2 of the proposed structures.", "known_errors": ["Against 9 binding energies of H, O and small molecules on Ru, Rh and Ir, derived from measurements, the mean absolute error was 0.33 eV (29% of the mean size) in rev-vdW-DF2, 0.49 (43%) in r²SCAN+rVV10, 0.33 (29%) in optB88-vdW and 0.29 (25%) in RPBE. In rev-vdW-DF2, all of them were too strong. RPBE's error is mostly that of NH₃ and two alkanes, which it binds too weakly or not at all. In rev-vdW-DF2, 7 differences between them of over 0.2 eV (0.61 on average) were 25% off, and 100% had the right sign. So rev-vdW-DF2 missed our pass mark (0.2 eV and 25%, with differences under 50% off and 85% right in sign). Trends between faces are barely tested. No measured case had a halogen, a precursor or a large ligand, or was on Mo or a compound.", "A random 75 early fragments were searched again, about three times as hard and from another seed. In rev-vdW-DF2 that found a state over 0.1 eV lower (3% of a mean formation energy) in 6 of them, by at most 0.8 eV. The larger ones among them had had about 50 to 65 starts on PET-MAD, where later ones have 112."], "first_starts_that_became_something_else_on_PET-MAD": {"2 Cl*": 40}, "outcome": "No minimum was found in which it stays whole. In rev-vdW-DF2 the lowest of its starts relaxed to 2 Cl*.", "run_times": ["a search for a fragment's poses with the learned potential PET-MAD (98 atoms): 176 s on 16 vCPUs (AMD EPYC).", "relaxations with a learned potential, and not DFT (98 atoms): 7 s on one shared H100.", "rev-vdW-DF2 relaxation of a slab, 3 runs (96 to 98 atoms): 72 to 374 s each on 16 vCPUs (AMD EPYC, Intel Xeon).", "rev-vdW-DF2 single point on a slab, with a search for lower electronic states, 2 runs (96 atoms): 51 to 1,028 s each on 16 vCPUs (Intel Xeon).", "r²SCAN+rVV10 single point on a slab, with a search for lower electronic states (96 atoms): 514 s on 16 vCPUs (Intel Xeon).", "optB88-vdW single point on a slab, with a search for lower electronic states (96 atoms): 78 s on 16 vCPUs (AMD EPYC).", "RPBE single point on a slab, with a search for lower electronic states (96 atoms): 153 s on 16 vCPUs (Intel Xeon)."]}